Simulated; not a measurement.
{"formula": "NbTe4", "space_group": "P4/mcc", "property": "phonon-limited electrical resistivity", "method": {"name": "An attempt at harmonic phonons and their coupling to the electrons by linear response in PBEsol, with spin–orbit coupling, and then at the Boltzmann equation, whose result our own script scales to the converged plasma energy", "program": "dft"}, "notes": ["The second relaxation and the linear response have no dispersion forces.", "The second relaxation has no spin–orbit coupling.", "It's in PBEsol since the DFT code's linear response in r²SCAN doesn't take spin–orbit coupling.", "The remaining notes are on the crystal's structure and ground state.", "A real form can lie above another if it is made at high pressure or temperature. DFT can also misrank two forms, as r²SCAN puts rutile above anatase, and hcp Co above bcc."], "caution": "Some of these results are doubtful; see the notes after them.", "values": {"resistivity_300K_microohm_cm": null}, "structure": {"cell": {"a": 6.54, "c": 6.884}, "sites": [["Nb", "2a", 0, 0, 0.25], ["Te", "8m", 0.1424, 0.3258, 0]], "relaxed_in": "r²SCAN+rVV10", "starting_structure": "a calculated one from the Materials Project"}, "ground_state": {"method": "r²SCAN+rVV10", "program": "dft", "energy_above_hull_meV_per_atom": 18, "magnetic_order": "none"}, "notes_on_the_results": {"notes": ["No value is given. Its phonons are real at the calculated wavevectors but come out imaginary between them, as they do in a crystal that is nearly unstable, or on a mesh that is too coarse. There were 3 runs, in which the phonons' mesh, the k-points and the Fermi surface's mesh stood for supercells of the following widths. At 11, 34 and 91 Å, some phonons came out imaginary between the calculated wavevectors, and λ was 1.90. At 14, 27 and 108 Å, a calculated phonon was imaginary, at 0.8i meV. At 14, 41 and 108 Å, some phonons came out imaginary between the calculated wavevectors, and λ was 1.72. No larger mesh was tried, by our limits on a calculation's memory and time.", "The run's numbers follow all the same. They may be far off.", "The DFT code relaxed the crystal again in PBEsol, where its volume is 3.1% smaller. Linear response gave its harmonic phonons and their coupling to the electrons, with spin–orbit coupling, on a mesh that stands for a supercell 14 Å wide. The electrons' smearing of 0.4 eV, with which the phonons were calculated, can hide a weak charge-density wave. For the sums over the Fermi surface, the phonons and their coupling were interpolated onto a much denser mesh.", "By the Boltzmann equation, phonons give a perfect crystal 285 μΩ cm at 300 K, as the inverse of its mean conductivity. It is 285 in the plane of a and b, and 284 along c.", "Carriers, in PBEsol: a plasma energy of 2.09 eV, 0.38 states per eV per atom at the Fermi level, and a root mean square speed of 0.35 × 10⁶ m/s. The plasma energy is a root mean square over directions. It is 1.69 in the plane of a and b, and 2.72 along c. The density of states is averaged over much less than 0.1 eV, and a mean over that range differs from it.", "Scattering: λ = 1.72, and λ_tr = 1.72 with each collision counted by how much it turns the current. Half of λ_tr comes from phonons under 4.4 meV. The lifetime, by Drude's formula, is 3.93 fs.", "In μΩ cm, the resistivity is 1207 λ_tr over the square of the plasma energy in eV, times 0.99 for how fully 300 K excites the phonons, and times 0.60 for the rest: the current favours the states that scatter least, and the bands change within kT of the Fermi level. With only the temperature and the phonons' excitation changed, as in Ziman's formula, it rises by 0.338% per K at 300 K, and falls to 67 μΩ cm at 77 K, where that formula errs high. Half of the resistivity at 77 K comes from phonons under 4.3 meV.", "The mean free path, weighted by the current, is 3.62 nm. A square wire 8 nm wide along a, the best of three directions at right angles, would have 354 μΩ cm, if its walls scatter every electron diffusely. Wires in other directions may differ: in our two tests on cubic metals, they gave up to 7% more in NiAl, and about twice as much in ReO₃.", "By Drude's formula, the resistivity is scaled from the plasma energy on the Fermi surface's mesh to the converged one. The mean free path isn't scaled, and its change with the mesh isn't given. With an eighth of the points on the mesh for the Fermi surface, the resistivity comes out 27% lower, and changes by up to 35% along single directions, and the wire's differs by 10%. That is usually mostly the coarser mesh's own error, and no error bar. The full mesh's density of states is within 3% of the converged one. These numbers are from the run at 14, 41 and 108 Å. At q = (0, 0, 0.5) and q = (0.5, 0.5, 0.5) in the reciprocal axes of the cell that is given, where a distortion would double the primitive cell, the phonons are merely interpolated, so an instability there could be missed. The usual correction of the interpolated phonons, from the Fermi surface's mesh, couldn't be had, so they are interpolated plainly, which can put λ a fifth or more off.", "Its λ is over 1.3, and one so large is often overstated. In our test, three compounds with one got about two to three times the λ that measurements give. The resistivity rises with λ.", "The remaining notes are on the crystal's structure and ground state.", "The crystal lies 18 meV per atom above another structure of this formula, one from the Materials Project in space group P4/ncc."], "on_the_method": {"known_error": "In our tests on 16 heavy metals it gave 0.6 to 1.3 times the measured resistivities, and typically 0.85 times. Those runs had passed the checks that this one failed."}}, "run_times": {"this_property": ["PBEsol single point, 2 runs (10 atoms): 6 s (36 k-points) and 19 s (320 k-points) on 4 vCPUs (AMD EPYC).", "PBEsol relaxation (10 atoms, 128 k-points, 6 steps): 26 s on 4 vCPUs (AMD EPYC).", "PBEsol+SOC DFPT electron–phonon coupling with its ground state, Boltzmann resistivity and Eliashberg equations, 2 runs (10 atoms): 2.4 h (108 k-points, 4-point q-mesh, 2,048-point fine k- and q-mesh) and 7.7 h (216 k-points, 8-point q-mesh, 4,096-point fine k- and q-mesh) on 60 vCPUs (Intel Xeon).", "PBEsol+SOC DFPT electron–phonon coupling with its ground state, Boltzmann resistivity and Eliashberg equations, stopped early after an imaginary phonon (10 atoms, 64 k-points, 8-point q-mesh): 2.1 h on 60 vCPUs (Intel Xeon).", "Together these used 735 vCPU-hours."]}}